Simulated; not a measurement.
{"formula": "C12H17AlK4O18", "space_group": "P-1", "property": "band gap", "method": {"name": "HSE06, without phonons or spin–orbit coupling, but for the values that name the coupling", "program": "dft"}, "notes": ["Coordinates of k are in the reciprocal axes of the conventional cell."], "values": {"band_gap_eV": 6.18, "gap_type": "indirect", "valence_top_at": "zone-boundary point k = (0.5, 0.5, 0.5)", "conduction_bottom_at": "zone-boundary point k = (0.5, 0, 0)", "least_direct_gap_eV": 6.23, "least_direct_gap_at": "zone-boundary point k = (0.5, 0, 0.5)", "band_gap_with_spin_orbit_eV": 6.18}, "structure": {"cell": {"a": 7.206, "b": 9.246, "c": 9.442, "alpha": 64.2, "beta": 70.52, "gamma": 70.3}, "sites": [["K", "2i", 0.0478, 0.493, 0.2328], ["K", "2i", 0.4847, 0.2399, 0.9364], ["Al", "1a", 0, 0, 0], ["H", "1e", 0.5, 0.5, 0], ["H", "2i", 0.0619, 0.078, 0.5156], ["H", "2i", 0.253, 0.1213, 0.5553], ["H", "2i", 0.2408, 0.7606, 0.602], ["H", "2i", 0.3351, 0.4701, 0.5328], ["H", "2i", 0.36, 1.0163, 0.2734], ["H", "2i", 0.4315, 0.2885, 0.6342], ["H", "2i", 0.4033, 0.0201, 0.7803], ["H", "2i", 0.4403, 0.8278, 0.6108], ["C", "2i", 0.0417, 0.7833, 0.3311], ["C", "2i", 0.0562, 0.1388, 0.1703], ["C", "2i", 0.1096, 0.0817, 0.6117], ["C", "2i", 0.1485, 0.9128, 0.7465], ["C", "2i", 0.3026, 0.7832, 0.6798], ["C", "2i", 0.3429, 0.6284, 0.8235], ["O", "2i", 0.093, 0.8091, 0.1791], ["O", "2i", 0.109, 0.6516, 0.4328], ["O", "2i", 0.1382, 0.1804, 0.2386], ["O", "2i", 0.1374, 0.1225, 0.0331], ["O", "2i", 0.2186, 0.9265, 0.861], ["O", "2i", 0.2098, 0.5503, 0.9073], ["O", "2i", 0.3549, 0.396, 0.6397], ["O", "2i", 0.4783, 0.9288, 0.2601], ["O", "2i", 0.4826, 0.4117, 0.1411]], "relaxed_in": "r²SCAN+rVV10", "starting_structure": "a measured one from the Crystallography Open Database"}, "ground_state": {"method": "r²SCAN+rVV10", "program": "dft", "energy_above_hull_meV_per_atom": 90, "band_gap_eV": 4.87, "magnetic_order": "none"}, "notes_on_the_results": {"notes": ["Spin–orbit coupling doesn't change the gap in r²SCAN on this structure, and so is taken not to change HSE06's."], "on_the_method": {"known_error": "In our tests on 19 crystals other than halides to which it gave over 6 eV, HSE06 missed the measured gap, mostly an edge of absorption, by 0.65 eV on average, and was usually too narrow."}}, "run_times": {"this_property": ["HSE06 single point with band energies (52 atoms, 12 k-points, bands at 6 k-points): 31 s on 16 vCPUs (AMD EPYC).", "r²SCAN single point, 2 runs (52 atoms): 11 s (24 k-points) and 26 s (80 k-points) on 16 vCPUs (AMD EPYC).", "r²SCAN single point with band energies, 3 runs (52 atoms, 24 k-points): from 13 s (bands at 15 k-points) to 27 s (bands at 108 k-points) on 16 vCPUs (AMD EPYC), summing to 62 s.", "r²SCAN+SOC single point with band energies (52 atoms, 24 k-points, with a search for the band edges over many further k-points): 33 s on 16 vCPUs (AMD EPYC).", "Together these used 43 vCPU-minutes.", "Of these, the runs added for a study of the band edges with spin–orbit coupling (methods run: r²SCAN, r²SCAN+SOC) used 35 vCPU-minutes.", "A calculation may also rest on runs that weren't added for it."]}}